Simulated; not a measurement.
{"formula": "Sc2FePdC", "space_group": "P4/mmm", "property": "optical response and colour of a metal", "method": {"name": "r²SCAN", "program": "dft", "known_error": "In our tests on 21 metals, its reflectance near 633 nm missed the measured one by 4 percentage points in the median, but by 19 to 28 in copper, TiN and AuAl₂, and in an earlier test by 38 in VN."}, "notes": ["The spectrum is that of independent particles, without local fields or spin–orbit coupling. The free electrons' damping isn't calculated, but taken as 0.1 eV. The transitions between bands are smeared by 0.1 eV, and their lifetimes, which would smooth peaks and dips, are left out.", "A reflectance is a flat surface's at normal incidence, and the colour is that of its mirror reflection in daylight. They and ε are means over polarisations. The film is free-standing and has that mean ε, and the sunlight is AM1.5G. The sphere is far smaller than the wavelength, and a value for a range is a mean over photon energy.", "These are the figures of the magnetic order that is given, and can change much with that order. The plasma energy and colour can be far off if the moments are false.", "The lowest plasmon is taken as the first energy at which ε₁ rises through zero with an ε₂ under 2, or under 5 if that zero is sharp. The strongest peak of energy loss can lie far higher. Over 8 eV ε₁ often grazes zero, so the plasmon can be many eV wide, and another zero could have counted. Its energy hasn't been tested against measurement.", "The remaining notes are on the crystal's structure and ground state.", "r²SCAN puts the magnetic metals Cr, Fe and Co too low in energy beside many of their compounds, so one that has been made can seem unstable, most of all where that element is among its competing phases.", "r²SCAN can give a metal moments that are too large, or that the real one lacks, and can choose the wrong order."], "values": {"unscreened_plasma_energy_of_free_electrons_eV": 3.73, "least_unscreened_plasma_energy_over_polarisations_eV": 3.38, "polarisation_of_plasmon_and_onset": "along c", "lowest_plasmon_eV": 8.74, "interband_onset_eV": null, "reflectance_percent": {"450 nm": 41, "550 nm": 45, "633 nm": 45, "650 nm": 46}, "permittivity_at_633_nm": {"ε1": 1.6, "ε2": 14}, "interband_ε2": {"0.5 eV": 37, "0.75 eV": 31, "1 eV": 30, "1.25 eV": 20, "1.5 eV": 15, "2 eV": 14, "3 eV": 11, "5 eV": 8.0}, "colour_CIELAB": {"L*": 73, "a*": -1, "b*": 4, "C*": 4}, "sunlight_absorbed_by_an_opaque_piece_percent": 47, "daylight_through_a_10_nm_film_percent": 32, "width_of_hyperbolic_range_eV": 0.0, "absorption_of_a_small_sphere_in_water_um2_per_um3": {"400 to 700 nm": 19, "700 to 1350 nm": 7.8}, "mean_interband_ε2_from_800_to_2500_nm": 26}, "structure": {"cell": {"a": 4.561, "c": 3.651}, "sites": [["Sc", "2e", 0, 0.5, 0.5], ["Fe", "1a", 0, 0, 0], ["Pd", "1c", 0.5, 0.5, 0], ["C", "1b", 0, 0, 0.5]], "relaxed_in": "r²SCAN", "starting_structure": "a calculated one from the Alexandria database"}, "ground_state": {"method": "r²SCAN", "program": "dft", "energy_above_hull_meV_per_atom": 50, "magnetic_order": "antiferromagnetic"}, "notes_on_the_results": {"notes": ["The free electrons' plasma energy is 3.73 eV (3.4 across c and 4.3 along c). The plasmon is given for light polarised along c, where the crystal conducts best. That polarisation's ε₁ first rises through zero at 0.95 eV, but with an ε₂ of 21 that is too damped to count as a plasmon. The lowest zero that is sharp, or has little loss, is the plasmon at 8.74 eV.", "For light polarised along c, the ε₂ of the transitions between bands is already over 1 at 0.3 eV, the lowest energy that is looked at, so no onset is given. A clear window, in which it stays under 1 just above the plasmon, is looked for only where the plasmon lies under 5 eV.", "At 633 nm, depending on the polarisation, it reflects 42% across c and 51% along c, a contrast of 8 points by the unrounded values.", "The absorption of a small sphere of it in water has no strong, clear peak between 0.5 and 5 eV, but rises to 52 μm² per μm³ by 5 eV. The sphere's plasmon needs ε₁ near −3.5 and a small ε₂.", "From 2.51 eV to 5.38 eV, ε₁ is negative for one polarisation and positive for another, and that is the widest of several such stretches. But to count as hyperbolic it has to be larger in size than ε₂ in both, and no such range is 0.05 eV wide. Within that stretch it comes nearest at 3.16 eV, where ε is 3.3 + 9.7i across c and −3.6 + 12i along c."]}, "run_times": {"this_property": ["r²SCAN single point with independent-particle optics (10 atoms, 768 k-points, 384-point k-mesh for the optics, 149 bands, k·p interpolation between the k-points, spin-polarised): 55 s on 16 vCPUs (AMD EPYC)."]}}